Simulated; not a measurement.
{"stack_from_the_bottom_up": "Cu(111) | 1 atomic plane of TiN(001) | Cu(111)", "subject": "The electrical resistance and the adhesion of a thin crystalline layer between two conductors, as at the floor of a via in a chip's wiring.", "series": ["Conductors on both sides of 1 atomic plane of TiN(001) (what changes is the conductor, and with it the match of the lattices)", "Films of TiN(001) between two crystals of Cu(111) (what changes is the film's thickness)"], "method": {"structure": "Plane-wave PAW r²SCAN in our DFT code, at 0 K, with a smooth cutoff centred on 510 eV and no spin–orbit coupling. The slab has 56 atoms and 27 Å², with vacuum beyond it and a dipole correction. Its crystals share one plane lattice, at which each bulk was relaxed along the normal. Each lead's outer planes keep that bulk's spacing, and the upper ones move as one block. The rest was relaxed with 28 k-points in the plane and 0.2 eV of Gaussian smearing, without spin.", "search": "The learned potentials PET-MAD-XS and PET-MAD proposed forms, in 360 relaxations and short anneals. Those varied each crystal's translation and twin, and the number of each lead's atoms at its face (by whole formula units), which come from or go to its bulk. 2 of 2 independent searches ended within 0.01 J/m² of PET-MAD's lowest. r²SCAN relaxed 8 forms, and the lowest that kept both leads' crystals whole is given. The faces, their terminations and orientation, and the repeat were chosen, and not searched. The interfaces were kept sharp, so mixing and reaction weren't tried.", "resistance": "Landauer transmission at zero bias between two semi-infinite perfect crystals, from plane-wave PAW DFT in our DFT code, in r²SCAN, PBEsol and LAK (the meta-GGA of Lebeda, Aschebrock and Kümmel), all on one structure. The junction's potential comes from a slab of 106 atoms, with about 15 Å or more of each crystal, k-points that span 38 Å or more, a Gaussian smearing of 0.1 eV and no search for lower electronic states. Each crystal's potential comes from a bulk run of its own. The plane waves fade out smoothly around 510 eV in r²SCAN, 480 eV in PBEsol and 570 eV in LAK. The conductance per area, G, is averaged over the electrons' energies at 300 K, with the atoms at rest, and is summed over 178 inequivalent k-points in r²SCAN, on a fixed mesh of 22×16. With G₁ and G₂ the perfect crystals' ballistic conductances, the specific resistance is 1/G − (1/G₁ + 1/G₂)/2, a formula that takes the arriving electrons' directions to be randomised. 1 fΩ m² is 10⁻¹⁵ Ω m².", "adhesion": "The work of adhesion parts two materials. A bare lead is left with a perfect, pure face, for which any atoms come from or go to its bulk, and a film stays on its other side. Each half keeps the stack's plane lattice, and was shaken and relaxed by r²SCAN, with no search for reconstructions. The energies are single points with 64 k-points and 0.15 eV of smearing, extrapolated to none, each with a search for lower electronic states, which tries other magnetic orders in r²SCAN only. PBEsol and RPBE use r²SCAN's structures, scaled evenly to their own mean volume of the two leads."}, "checks_and_errors": {"resistance": "This method missed its lab check. On sharp joins of 27 pairs of elemental metals, the main method differed from the resistances measured in cold, mostly sputtered multilayers by a factor of 1.8 on average, with 16 too high, and several off by over threefold. A magnet counted by a quarter of the sum of its two spins' resistances. Without the 4 pairs that mix most in those samples the mean factor was 1.6. Where two pairs' measurements differ by over 75%, it ordered them rightly 83% of the time. Through a layer of h-BN it was many orders of magnitude under the one measurement, whose transferred sheet may not have been in clean contact. We found no usable measurement for a conducting liner, a residue or a compound's join. As a second code, SIESTA with TBtrans repeated 88 of our smaller junctions in PBEsol, on the same structures and by the same formula. Of those, 53 had a liner or residue, and 81 were drawn at random. It gave no result on 2 more. It hadn't finished 2 more. Our DFT code's whole resistance differed from SIESTA's by a median 1.9%, and by at most 17%.", "adhesion": "Works of adhesion missed our lab check, on 12 similar pairs, nearly all with Cu. Clean cells at 0 K differed from the measurements, most of which were made hot, by 99% of their size on average (10 too high).", "our_tests_of_these_stacks": "In 12 stacks, longer leads with refined k-points moved the resistance by under 4%, but by 9% through graphene. In eight, denser k-points moved the work by under 1%. Relaxing 4 Å more of each lead moved the work by up to 3%, and the resistance by up to 4% in six joins and by 5, 9 and 21% through three crystalline films. In 11 such stacks drawn at random, a search of twice the effort from another seed found a form over 0.01 J/m² lower once, by 0.08 J/m². The match matters more: Mo(001) | TiN(001) | Mo(001) had about three times the resistance and twice the adhesion with Mo[100] along TiN[110], atom for atom, as with their cube axes aligned, at 8:9 cells.", "limits": "The film has no vacancies or grain boundaries, and its atoms are at rest, so it lacks a real film's own resistivity, and its resistance needn't rise with its thickness. A real liner is often amorphous, off its formula or oxidised. A small repeat has no widely spaced misfit dislocations, and fixes the crystals' orientation and strain."}, "layers_in_r²SCAN": {"lower Cu": {"crystal": "fcc", "surface_cells": 5, "principal_strains_in_the_plane_percent": [0.1, -1.1], "strain_along_the_normal_percent": 0.3}, "TiN": {"crystal": "rock salt", "surface_cells": 3, "principal_strains_in_the_plane_percent": [2.3, -0.3], "height_from_its_lowest_atom_to_its_highest_A": 0.22, "mean_and_largest_distance_of_an_atom_from_its_crystal's_site_A": [0.06, 0.15], "least_angle_between_its_closest_rows_of_metal_atoms_and_those_of_the_crystal_below_deg": 14}, "upper Cu": {"crystal": "fcc", "surface_cells": 5, "principal_strains_in_the_plane_percent": [0.1, -1.1], "strain_along_the_normal_percent": 0.3, "least_angle_between_its_closest_rows_of_metal_atoms_and_those_of_the_crystal_below_deg": 14, "orientation": "the lower lead's"}, "atoms_added_to_the_lower_and_the_upper_lead's_perfect_face": [0, 0]}, "resistance": {"by_method": {"r²SCAN": {"specific_resistance_fOhm_m2": 0.858, "conductance_per_fOhm_m2": 0.571, "perfect_crystal's_ballistic_conductance_per_fOhm_m2": 1.12, "percent_of_channels_reflected": 49.0, "change_in_the_resistance_on_every_other_k_point_percent": -1.6}, "PBEsol": {"specific_resistance_fOhm_m2": 0.84, "conductance_per_fOhm_m2": 0.5763, "perfect_crystal's_ballistic_conductance_per_fOhm_m2": 1.12, "percent_of_channels_reflected": 48.4, "change_in_the_resistance_on_every_other_k_point_percent": -0.8}, "LAK": {"specific_resistance_fOhm_m2": 0.889, "conductance_per_fOhm_m2": 0.5605, "perfect_crystal's_ballistic_conductance_per_fOhm_m2": 1.12, "percent_of_channels_reflected": 49.9, "change_in_the_resistance_on_every_other_k_point_percent": -1.3}}, "range_across_methods_as_percent_of_their_mean": 5.7, "what_it_adds_to_a_via_of_10_by_10_nm_in_r²SCAN_ohm": 8.58}, "adhesion": {"lower Cu | TiN": {"work_of_adhesion_J_m2": {"r²SCAN": 1.67, "PBEsol": 1.84, "RPBE": 1.1}, "work_functions_of_the_parted_faces_in_r²SCAN_eV": {"lower half": 4.87, "upper half": 3.66}}, "TiN | upper Cu": {"work_of_adhesion_J_m2": {"r²SCAN": 1.67, "PBEsol": 1.84, "RPBE": 1.1}, "work_functions_of_the_parted_faces_in_r²SCAN_eV": {"lower half": 3.69, "upper half": 4.87}}}, "other_low_forms": [{"upper_lead's_orientation": "turned by 180° about the normal from the given form's", "r²SCAN_energy_over_the_given_form_J_m2": 0.024, "r²SCAN_specific_resistance_fOhm_m2": 0.911}], "bonds_and_charges_in_r²SCAN": {"lower Cu | TiN": {"spacing_of_the_two_first_layers_A": 2.35, "their_ranges_of_heights_A": [0.55, 0.22], "pairs_of_the_two_materials": {"Cu-N": {"shortest_A": 2.15, "within_2.44_A": {"per_nm2": 7.3, "mean_A": 2.15}}, "Cu-Ti": {"shortest_A": 2.5, "within_3.32_A": {"per_nm2": 40.1, "mean_A": 2.91}}}, "atoms_at_the_interface": {"lower Cu": {"Cu": {"atoms": 5, "mean_bader_charge_e": -0.06}}, "TiN": {"Ti": {"atoms": 3, "mean_bader_charge_e": 1.76}, "N": {"atoms": 3, "mean_bader_charge_e": -1.6}}}}, "TiN | upper Cu": {"spacing_of_the_two_first_layers_A": 2.33, "their_ranges_of_heights_A": [0.22, 0.52], "pairs_of_the_two_materials": {"N-Cu": {"shortest_A": 2.09, "within_2.44_A": {"per_nm2": 10.9, "mean_A": 2.23}}, "Ti-Cu": {"shortest_A": 2.55, "within_3.32_A": {"per_nm2": 43.8, "mean_A": 2.92}}}, "atoms_at_the_interface": {"TiN": {"Ti": {"atoms": 3, "mean_bader_charge_e": 1.76}, "N": {"atoms": 3, "mean_bader_charge_e": -1.6}}, "upper Cu": {"Cu": {"atoms": 5, "mean_bader_charge_e": -0.05}}}}, "the leads' deeper relaxed planes": {"lower Cu": {"Cu": {"atoms": 10, "mean_bader_charge_e": 0.01}}, "upper Cu": {"Cu": {"atoms": 10, "mean_bader_charge_e": 0.0}}}, "net_bader_charge_e_per_nm2": {"lower Cu": -1.0, "TiN": 1.8, "upper Cu": -0.8}}, "structure": {"about": "The relaxed slab. Its first 10 atoms and its next 10 are perfect crystal, which the lower and the upper lead continue.", "cell_A": [[4.3303, 0.0, 0.0], [-2.1652, 6.3302, 0.0], [0.0, 0.0, 35.0]], "atoms_A": [["Cu", 1.505, 5.064, 8.572], ["Cu", 3.671, 1.266, 8.572], ["Cu", -0.66, 3.798, 8.572], ["Cu", 1.505, 0.0, 8.572], ["Cu", 1.505, 2.532, 8.572], ["Cu", 2.964, 0.0, 6.5], ["Cu", 2.964, 2.532, 6.5], ["Cu", -1.366, 5.064, 6.5], ["Cu", 0.799, 1.266, 6.5], ["Cu", 0.799, 3.798, 6.5], ["Cu", 3.62, 0.002, 25.745], ["Cu", -0.711, 2.534, 25.745], ["Cu", -0.711, 5.066, 25.745], ["Cu", 1.455, 1.268, 25.745], ["Cu", 1.455, 3.8, 25.745], ["Cu", 2.161, 5.066, 27.817], ["Cu", -0.004, 1.268, 27.817], ["Cu", -0.004, 3.8, 27.817], ["Cu", 2.161, 0.002, 27.817], ["Cu", 2.161, 2.534, 27.817], ["Cu", 3.679, 1.242, 14.717], ["Cu", -0.664, 3.872, 15.074], ["Cu", 1.518, -0.001, 14.522], ["Cu", 1.5, 2.456, 15.072], ["Cu", 1.515, 5.088, 14.722], ["Cu", 2.883, 2.553, 12.822], ["Cu", -1.407, 5.026, 12.658], ["Cu", 0.759, 1.301, 12.656], ["Cu", 0.718, 3.773, 12.827], ["Cu", 2.97, -0.002, 12.609], ["Cu", 2.19, 3.783, 10.657], ["Cu", 0.071, 0.001, 10.603], ["Cu", 0.026, 2.55, 10.657], ["Cu", 0.052, 5.049, 10.63], ["Cu", 2.219, 1.283, 10.63], ["Ti", -0.682, 2.097, 17.234], ["Ti", 1.482, -0.006, 17.018], ["Ti", 1.484, 4.222, 17.238], ["N", 3.649, -0.006, 17.143], ["N", -0.684, 4.225, 17.191], ["N", 1.482, 2.093, 17.191], ["Cu", 1.446, 3.807, 19.753], ["Cu", 3.637, 0.001, 19.23], ["Cu", -0.718, 2.527, 19.75], ["Cu", -0.708, 4.971, 19.375], ["Cu", 1.459, 1.365, 19.367], ["Cu", 2.169, 2.51, 21.698], ["Cu", 2.231, 5.106, 21.593], ["Cu", 0.066, 1.232, 21.592], ["Cu", 0.003, 3.826, 21.699], ["Cu", 2.237, 0.004, 21.413], ["Cu", 2.921, 1.244, 23.666], ["Cu", 2.893, 3.806, 23.707], ["Cu", 0.774, 0.001, 23.66], ["Cu", 0.728, 2.525, 23.706], ["Cu", 0.757, 5.087, 23.668]]}, "run_times": ["r²SCAN relaxation of a bulk crystal, in our DFT code, 2 runs (1 to 2 atoms): 4 to 6 s each on 8 vCPUs (AMD EPYC).", "r²SCAN relaxation of the bulk crystals on their common plane lattice, in our DFT code (1 atoms): 93 s on 8 vCPUs (AMD EPYC).", "search for the stack's forms with the learned potentials PET-MAD-XS and PET-MAD, 2 runs (56 atoms): 173 to 227 s each on 16 vCPUs (Intel Xeon).", "r²SCAN relaxation of the stack, in our DFT code, 8 runs (54 to 56 atoms): 81 to 872 s each on 16 vCPUs (AMD EPYC).", "r²SCAN single point of a strained bulk crystal, in our DFT code (1 atoms): 40 s on 8 vCPUs (AMD EPYC).", "r²SCAN single point, in our DFT code, 2 runs (56 atoms): 37 to 40 s each on one H200.", "r²SCAN relaxation of one of the parted halves, in our DFT code, 4 runs (25 to 31 atoms): 29 to 54 s each on 16 vCPUs (AMD EPYC).", "r²SCAN single point, in our DFT code, 4 runs (25 to 31 atoms): 233 to 462 s each on 16 vCPUs (AMD EPYC).", "PBEsol relaxation of a bulk crystal, in our DFT code (1 atoms): 6 s on 8 vCPUs (AMD EPYC).", "PBEsol single point, in our DFT code, 4 runs (25 to 31 atoms): 105 to 267 s each on 16 vCPUs (AMD EPYC, Intel Xeon).", "RPBE relaxation of a bulk crystal, in our DFT code (1 atoms): 6 s on 8 vCPUs (AMD EPYC).", "RPBE single point, in our DFT code, 4 runs (25 to 31 atoms): 126 to 172 s each on 16 vCPUs (AMD EPYC, Intel Xeon).", "PBEsol single point, in our DFT code (56 atoms): 23 s on one H200.", "RPBE single point, in our DFT code (56 atoms): 26 s on one H200.", "r²SCAN transmission in our DFT code, 2 runs (106 atoms): 41 to 57 s each on one H200.", "PBEsol transmission in our DFT code (106 atoms): 41 s on one H200.", "LAK transmission in our DFT code (106 atoms): 53 s on one H200."]}